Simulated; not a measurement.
{"formula": "CaInBi", "space_group": "Cmcm", "property": "relaxed structure and formation energy", "method": {"name": "r²SCAN+rVV10", "program": "our DFT code"}, "notes": ["A learned potential took the relaxation's first steps, and DFT finished it. No distortion of lower symmetry was looked for, except any that an order of spins or orbitals brings, so the crystal may be unstable against one.", "The values with spin–orbit coupling rest on a further run, with no atom moved. All the others leave it out. In our tests on six compounds, our DFT code and VASP differed by 0.01 eV per atom on average in the coupling's effect on the formation energy.", "The hull is built from a list of measured and predicted phases of these elements, in the same method. Most of those were relaxed by a learned potential and then loosely by DFT, which in a few left the potential's cell as it was.", "Without spin–orbit coupling, which lowers free atoms of Tl, Pb, Bi and Po, the cohesive energy is too high.", "The states at the Fermi level are averaged over about 0.1 eV.", "The formation energy is relative to fcc Ca, fcc In and rhombohedral Bi.", "Our list of phases has no other structure of this formula, so none was compared."], "structure": {"cell": {"a": 4.358, "b": 17.649, "c": 5.011}, "sites": [["Ca", "4c", 0, 0.1645, 0.25], ["In", "4c", 0, 0.9637, 0.25], ["Bi", "4c", 0, 0.3477, 0.25]], "relaxed_in": "r²SCAN+rVV10", "before_relaxation": {"source": "a guess, made by putting other elements into another crystal's structure, and relaxing or resizing it with learned potentials", "space_group": "Cmcm", "cell": {"a": 4.426, "b": 17.921, "c": 4.991}, "sites": [["Ca", "4c", 0, 0.1664, 0.25], ["In", "4c", 0, 0.9619, 0.25], ["Bi", "4c", 0, 0.349, 0.25]]}}, "values": {"formation_energy_eV_per_atom": -0.666, "energy_above_hull_meV_per_atom": 0, "cohesive_energy_eV_per_atom": 3.13, "band_gap_eV": 0.0, "states_at_fermi_level_per_eV_per_atom": 0.06, "unenhanced_sommerfeld_coefficient_mJ_per_K2_per_mol_of_atoms": 0.14, "density_g_per_cm3": 6.27, "volume_Å3_per_atom": 32.12, "magnetic_order": "none", "formation_energy_with_spin_orbit_eV_per_atom": -0.653, "band_gap_with_spin_orbit_eV": 0.0, "states_at_fermi_level_with_spin_orbit_per_eV_per_atom": 0.08, "dimensions_of_bonding": 3, "is_polar": false, "nearest_neighbours_Å": {"In–In": 2.81, "In–Bi": 2.99, "Ca–Bi": 3.23}, "neighbours": {"Ca": "5 Bi (1 at 3.23 and 4 at 3.33 Å) and 3 In (2 at 3.38 and 1 at 3.54 Å)", "In": "2 In at 2.81 Å, 2 Bi at 2.99 Å and 3 Ca (2 at 3.38 and 1 at 3.54 Å)", "Bi": "2 In at 2.99 Å and 5 Ca (1 at 3.23 and 4 at 3.33 Å)"}, "lowest_mixture_of_other_formulas": [{"formula": "Ca5In2Bi6", "space_group": "Pbam", "share_of_atoms": 0.722, "formation_energy_eV_per_atom": -0.781, "structure_is_by_analogy": true}, {"formula": "CaIn2", "space_group": "P6_3/mmc", "share_of_atoms": 0.167, "formation_energy_eV_per_atom": -0.596, "structure_is_from": "the Materials Project"}, {"formula": "In", "share_of_atoms": 0.111}], "energy_above_that_mixture_meV_per_atom": -2}, "notes_on_the_results": {"notes": ["The relaxed crystal is itself among the listed phases, one built by analogy with a form of CaInSb.", "No moments survive from a start with parallel spins.", "It has no gap, as the valence and conduction bands overlap, by at least 0.41 eV.", "With spin–orbit coupling it has no gap, as the valence and conduction bands overlap by at least 0.40 eV. Without it there is none, as they overlap by at least 0.41 eV. The two overlaps come from different k-points, so a change in them needn't all be the coupling's."], "on_the_method": {"known_error": "On compounds with a large volume per atom in our tests, it missed measured formation enthalpies by 0.06 eV per atom and volumes by 1.7% on average. Its competing phases and elements may have used any of our builds. Put on one zero, their energies agreed within 0.13 meV per atom in nine of ten, but about one magnetic run in fifty ended in another state."}}, "run_times": {"relaxation_and_ground_state": ["The learned potential PET-MAD, first guess at the structure, which DFT may not use (6 atoms): 12 s on 4 vCPUs (AMD EPYC).", "Our DFT code, r²SCAN+rVV10 single point, 4 runs (6 atoms): from 10 s (160 k-points, light settings) to 22 s (450 k-points) on 4 vCPUs (AMD EPYC), summing to 59 s.", "Our DFT code, r²SCAN+rVV10 relaxation (6 atoms, 100 k-points, 6 steps): 19 s on 4 vCPUs (AMD EPYC).", "Our DFT code, r²SCAN+rVV10 relaxation (6 atoms, 216 k-points, 5 steps): 10 s on 16 vCPUs (AMD EPYC).", "Our DFT code, r²SCAN+rVV10 single point with band energies, 2 runs (6 atoms, 216 k-points): 8 s (bands at 214 k-points) and 10 s (bands at 624 k-points) on 16 vCPUs (AMD EPYC).", "Our DFT code, r²SCAN+rVV10 single point with band energies, 2 runs (6 atoms, 216 k-points): 13 s (bands at 11 k-points) and 14 s (bands at 15 k-points) on 4 vCPUs (AMD EPYC).", "Our DFT code, r²SCAN+rVV10 single point with density of states (6 atoms, 100 k-points, 800-point k-mesh for the density of states): 11 s on 16 vCPUs (AMD EPYC).", "Our DFT code, r²SCAN+rVV10+SOC single point with density of states (6 atoms, 100 k-points, 800-point k-mesh for the density of states): 21 s on 16 vCPUs (AMD EPYC).", "Our DFT code, r²SCAN+rVV10+SOC single point with band energies (6 atoms, 100 k-points, bands at 12 k-points): 10 s on 16 vCPUs (AMD EPYC).", "Together these used 26 vCPU-minutes."]}}